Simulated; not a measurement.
{"formula": "TaAl3", "space_group": "I4/mmm", "property": "relaxed structure and ground state", "method": {"name": "PBE", "program": "dft", "in_general": "The crystal is relaxed with density functional theory in a plane-wave PAW code, using PBE, a GGA functional, with spin. DFT starts from a learned potential's guess (PET-MAD or PET-OMat) where that lies near the starting structure, and from the starting structure too where the guess goes far. A few collinear magnetic orders are tried wherever a moment survives, and the relaxation keeps the starting symmetry unless such an order lowers it. All this is at 0 K, for perfectly ordered crystals, without zero-point energy, spin–orbit coupling, a Hubbard U or long-range dispersion forces."}, "values": {"volume_Å3_per_atom": 15.94, "density_g_per_cm3": 6.82, "formation_energy_eV_per_atom": -0.316, "band_gap_eV": 0.0, "magnetic_order": "none"}, "structure": {"cell": {"a": 3.859, "c": 8.567}, "sites": [["Ta", "2a", 0, 0, 0], ["Al", "2b", 0, 0, 0.5], ["Al", "4d", 0, 0.5, 0.25]], "relaxed_in": "PBE", "starting_structure": "a measured one from the Crystallography Open Database", "before_relaxation": {"space_group": "I4/mmm", "cell": {"a": 3.841, "c": 8.54}, "sites": [["Ta", "2a", 0, 0, 0], ["Al", "2b", 0, 0, 0.5], ["Al", "4d", 0, 0.5, 0.25]]}}, "measured": ["Measured at an unlisted temperature: a = 3.841 Å and c = 8.540 Å (Condron et al., Inorganic Chemistry, 2003; COD 4312726). The relaxed volume is 1.3% larger."], "notes_on_the_results": {"notes": ["Relaxed TaAl₃: space group I4/mmm, 4 atoms in the primitive cell, 15.94 Å³ per atom, 6.82 g/cm³", "Neighbours: Ta has 12 Al (4 at 2.73 and 8 at 2.88 Å) [cuboctahedron]. Al1 has 4 Ta at 2.73 Å and 8 Al at 2.88 Å [cuboctahedron]. Al2 has 8 Al (4 at 2.73 and 4 at 2.88 Å) and 4 Ta at 2.88 Å [cuboctahedron]. The shortest Ta–Ta distance is 3.86 Å.", "Formation energy: −0.316 eV per atom, from bcc Ta (space group Im-3m) and fcc Al (space group Fm-3m).", "Magnetism: no moments survive from a start with parallel spins.", "Band gap (PBE): none, as the valence and conduction bands overlap, by at least 0.51 eV. The density of states at the Fermi level, averaged over about 0.1 eV, is 0.18 per eV per atom."]}, "run_times": {"this_calculation": ["PBE single point, 3 runs (4 atoms): from 3 s (147 k-points, spin-polarised) to 4 s (512 k-points, light settings) on 4 vCPUs (AMD EPYC), summing to 10 s.", "PBE relaxation, 2 runs (4 atoms): 4 s (600 k-points, 6 steps) and 8 s (3,456 k-points, 5 steps) on 4 vCPUs (AMD EPYC).", "PBE single point with band energies, 4 runs (4 atoms, 800 k-points): from 3 s (bands at 10 k-points) to 16 s (bands at 969 k-points) on 4 vCPUs (AMD EPYC), summing to 29 s.", "Together these used 3.4 vCPU-minutes."]}}